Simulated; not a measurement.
{"formula": "MnFeCl6", "space_group": "C2/m", "property": "relaxed structure and formation energy", "method": {"name": "r²SCAN+U+rVV10 (U = 1.7 eV on Mn and 2.5 eV on Fe)", "program": "dft", "known_error": "On oxides and halides with a U in our tests, it missed measured formation enthalpies by 0.03 eV per atom and volumes by 2% on average. Its competing phases and elements may have used any of our builds. Put on one zero, their energies agreed within 0.13 meV per atom in nine of ten, but about one magnetic run in fifty ended in another state."}, "notes": ["A learned potential took the relaxation's first steps, and DFT finished it. No distortion of lower symmetry was looked for, except any that an order of spins or orbitals brings, so the crystal may be unstable against one.", "The hull is built from a list of measured and predicted phases of these elements, in the same method. Most of those were relaxed by a learned potential and then loosely by DFT, which in a few left the potential's cell as it was.", "The energies of the metals with a U, and of O₂, F₂ and Cl₂, each have a shift that is fitted to measured formation enthalpies.", "A label such as Cl1 counts that element's sites, in the structure's order.", "The formation energy is relative to Mn's fitted energy, Fe's fitted energy and Cl₂'s fitted energy.", "Our list of phases has no other structure of this formula, so none was compared.", "In our tests on five chlorides and bromides, the gap in r²SCAN with a U was up to 1.5 eV too narrow.", "r²SCAN+U+rVV10 can choose the wrong magnetic order, or give one to a crystal that really has none."], "caution": "Some of these results are doubtful; see the notes after them.", "structure": {"cell": {"a": 5.985, "b": 10.565, "c": 5.992, "beta": 109.33}, "sites": [["Mn", "2a", 0, 0, 0], ["Fe", "2d", 0, 0.5, 0.5], ["Cl", "4i", 0.266, 0, 0.7386], ["Cl", "8j", 0.2355, 0.1535, 0.2399]], "relaxed_in": "r²SCAN+U+rVV10 (U = 1.7 eV on Mn and 2.5 eV on Fe)", "before_relaxation": {"source": "a calculated one from the Alexandria database", "space_group": "C2/m", "cell": {"a": 6.094, "b": 12.063, "c": 6.097, "beta": 109.77}, "sites": [["Mn", "2a", 0, 0, 0], ["Fe", "2d", 0, 0.5, 0.5], ["Cl", "4i", 0.274, 0, 0.7278], ["Cl", "8j", 0.2278, 0.1343, 0.2293]]}}, "values": {"formation_energy_eV_per_atom": -1.101, "energy_above_hull_meV_per_atom": 52, "band_gap_eV": 0.49, "gap_is_direct": false, "least_direct_gap_eV": 0.85, "density_g_per_cm3": 3.0, "volume_Å3_per_atom": 22.34, "magnetic_order": "ferrimagnetic", "kind_of_order_is_decided_in_this_method": true, "net_moment_μB_per_formula_unit": 1.0, "dimensions_of_bonding": 2, "is_polar": false, "nearest_neighbours_Å": {"Fe–Cl": 2.31, "Mn–Cl": 2.31}, "neighbours": {"Mn": "6 Cl (4 at 2.31 and 2 at 2.58 Å) [MnCl₆ octahedron, uneven bonds]", "Fe": "6 Cl (2 at 2.31 and 4 at 2.44 Å) [FeCl₆ octahedron, angles 83 to 97°]", "Cl1": "1 Fe at 2.31 Å and 1 Mn at 2.58 Å (Fe–Cl–Mn 179°)", "Cl2": "1 Mn at 2.31 Å and 1 Fe at 2.44 Å (Mn–Cl–Fe 94°)"}, "shortest_distances_of_other_pairs_Å": {"Mn–Fe": 3.46}, "lowest_mixture_of_other_formulas": [{"formula": "FeCl3", "space_group": "R-3", "share_of_atoms": 0.5, "formation_energy_eV_per_atom": -1.054, "structure_is_from": "the Materials Project"}, {"formula": "MnCl3", "space_group": "P-1", "share_of_atoms": 0.5, "formation_energy_eV_per_atom": -1.253, "structure_is_by_analogy": true}], "energy_above_that_mixture_meV_per_atom": 52}, "notes_on_the_results": {"notes": ["Through its 6 Cl, Mn shares edges with 2 Fe, and corners with 2 Fe. Through its 6 Cl, Fe shares edges with 2 Mn, and corners with 2 Mn.", "The strongest bonds, judged by their lengths, form layers, and the shortest contact between those is Cl–Cl at 3.58 Å.", "Occupations of the d shells' natural orbitals, out of 1 for each spin, with U = 2.5 eV on Fe and 1.7 eV on Mn: Mn, majority 1.00 × 3, 0.98, 0.62 and minority 0.25, 0.15, 0.06 × 3; Fe, majority 1.00 × 4, 0.99 and minority 0.37, 0.29, 0.12, 0.11, 0.05.", "The electrons with a U may settle in several states, and this is the lowest that a search found in this cell.", "The band gap is indirect, from the zone-boundary point k = (0, 1, 0) to a point near k = (0, 0.8, 0.5). Both edges of the gap belong to the minority spin. The least direct gap within one spin lies at a point near k = (0, 0.29, 0). Here k is in the reciprocal axes of the conventional cell."]}, "run_times": {"relaxation_and_ground_state": ["The learned potential PET-OMat, first guess at the structure, which DFT may not use (8 atoms): 8 s on 4 vCPUs (AMD EPYC).", "r²SCAN+U+rVV10 single point, 9 runs (8 atoms, spin-polarised): from 4 s (36 k-points, light settings) to 21 s (60 k-points) on 4 vCPUs, summing to 1.8 min.", "r²SCAN+U+rVV10 single point, 11 runs (spin-polarised): from 6 s (16 atoms, 32 k-points, light settings) to 26 s (16 atoms, 48 k-points, light settings) on 16 vCPUs (Intel Xeon), summing to 1.9 min.", "r²SCAN+U+rVV10 search for the lowest filling of the orbitals, 2 runs (8 atoms, 20 k-points, spin-polarised, light settings): 7 to 23 s each on 4 vCPUs.", "r²SCAN+U+rVV10 relaxation, 7 runs (spin-polarised): from 11 s (8 atoms, 6×6×6 k-mesh, 2 steps) to 28 s (16 atoms, 48 k-points, 8 steps) on 16 vCPUs (Intel Xeon), summing to 2.2 min.", "r²SCAN+U+rVV10 single point with band energies, 2 runs (8 atoms, 216 k-points, spin-polarised): 14 s (bands at 63 k-points) and 23 s (bands at 212 k-points) on 16 vCPUs (Intel Xeon).", "Together these used 84 vCPU-minutes."]}}